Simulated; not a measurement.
{"formula": "LaAlF6", "space_group": "R-3m", "property": "refractive index and optical absorption", "method": {"name": "r²SCAN by independent particles, moved to HSE06's gap, without excitons, local fields, phonons or spin–orbit coupling", "program": "dft", "known_error": "In our tests on 54 crystals with direct gaps over 1.2 eV, it missed the refractive index measured below the gap by 3% on average, while Abbe numbers were about a quarter too high, and absorption near the edge was often only half the measured."}, "notes": ["r²SCAN misplaces the f levels of La, so the transitions from or to them are unreliable.", "The onsets rest on HSE06's gap, which is too narrow in such halides, and leave out excitons, which lower a real edge and so take back part of that error. In our tests on five, that gap lay from 1.5 eV under the measured edge of absorption to 0.3 above it.", "The remaining notes are on the crystal's structure and ground state.", "The gap of a halide in r²SCAN is typically 25 to 35% too narrow, by our tests."], "structure": {"cell": {"a": 6.92, "c": 6.666}, "sites": [["La", "3a", 0, 0, 0], ["Al", "3b", 0, 0, 0.5], ["F", "18h", 0.1183, 0.8817, 0.6652]], "relaxed_in": "r²SCAN", "starting_structure": "a calculated one from the Alexandria database"}, "values": {"refractive_index_at_long_wavelengths": 1.51, "electronic_permittivity": 2.27, "refractive_index_at_589_nm": 1.51, "refractive_index_at_589_nm_by_polarisation": {"across c": 1.51, "along c": 1.52}, "birefringence_at_long_wavelengths": 0.017, "birefringence_at_589_nm": 0.017, "abbe_number": 120, "onset_of_direct_absorption_at_1_per_μm_eV": 9.07, "onset_above_band_gap_eV": 0.4, "onset_of_direct_absorption_at_10_per_μm_eV": 9.52, "direct_absorption_at_589_nm_per_μm": 0, "efficiency_of_an_ideal_solar_cell_0.5_μm_thick_by_direct_absorption_percent": 0.0}, "ground_state": {"method": "r²SCAN", "program": "dft", "energy_above_hull_meV_per_atom": 42, "magnetic_order": "none"}, "notes_on_the_results": {"notes": ["Every transition is moved up by 2.88 eV, which makes the least direct gap 8.75 eV, as in HSE06. The band gap in HSE06 is 8.68 eV, and without phonons nothing is absorbed between the two.", "The transition across r²SCAN's least direct gap, at Γ, is forbidden or nearly so: its Kane energy 2|p|²/m is under 0.01 eV. No transition at that point up to 3.0 eV higher has a mean Kane energy of 1 eV.", "Direct absorption that is under 1 per μm, but can still matter in a thick piece, begins at the least direct gap of 8.75 eV.", "Some polarisation reaches 1 per μm at 8.96 eV, and at 9.18 eV all of them do, a spread of 0.21 eV. By axis, it is first reached at 8.96 eV across c and 9.18 eV along c.", "Up to 16 eV, the mean ε₂, smoothed by 0.1 eV, has peaks of 0.60 at 10.1 eV, 0.67 at 10.8 eV, 4.1 at 13.1 eV and 3.0 at 14.1 eV."]}, "run_times": {"this_property": ["HSE06 single point with band energies, 2 runs (8 atoms, 4×4×4 k-mesh, bands at 1 k-point): 5 to 8 s each on 16 vCPUs (AMD EPYC).", "r²SCAN single point with independent-particle optics (8 atoms, 160 k-points, 64 bands, k·p interpolation between the k-points): 22 s on 4 vCPUs (AMD EPYC).", "r²SCAN single point with independent-particle optics (8 atoms, 160 k-points, 1 k-point for the optics, 28 empty bands): 6 s on 4 vCPUs (AMD EPYC).", "Together these used 5.3 vCPU-minutes."]}}